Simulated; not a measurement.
{"formula": "BaCu4VO(PO4)4", "space_group": "P42_12", "property": "Bader charges", "method": {"name": "r²SCAN+U (U = 3 eV on Cu and 1 eV on V), with Bader's analysis of the density", "program": "our DFT code", "known_error": "In our tests on over 100 crystals, our DFT code's and VASP's mean charges of an element differed by 0.01 e in the median, and by about 0.3 e at most, in perchlorates, where our DFT code's match a calculation with all the electrons."}, "notes": ["Sites are numbered by element in the order of the structure's list, and are given only where an element's atoms differ by 0.05 e or more.", "A Bader charge is not an oxidation state: in a salt it's usually smaller, and in an alloy it also counts how the atoms share the space.", "Our own script averages the atoms' charges, and gives any maximum of the density on a bond between two like atoms of a non-metal or metalloid to those atoms.", "The remaining notes are on the crystal's structure and ground state.", "In our tests on ten oxides and oxychlorides of divalent Cu, the gap in r²SCAN with a U missed measured ones by 0.4 eV on average, and was from 1.0 too narrow to 0.4 too wide.", "r²SCAN+U can choose the wrong magnetic order, or give one to a crystal that really has none."], "structure": {"cell": {"a": 9.564, "c": 7.183}, "sites": [["Ba", "2a", 0, 0, 0], ["Cu", "8g", 0.0165, 0.2664, 0.403], ["V", "2c", 0, 0.5, 0.9795], ["P", "8g", 0.1864, 0.7218, 0.7383], ["O", "2c", 0, 0.5, 0.2074], ["O", "8g", 0.0982, 0.6693, 0.9014], ["O", "8g", 0.1201, 0.8408, 0.2717], ["O", "8g", 0.1328, 0.653, 0.5533], ["O", "8g", 0.1585, 0.1836, 0.2431]], "relaxed_in": "r²SCAN+U (U = 3 eV on Cu and 1 eV on V)", "starting_structure": "a measured one from the Crystallography Open Database"}, "values": {"mean_charges_e": {"Ba": 1.74, "Cu": 1.29, "V": 2.21, "P": 3.88, "O": -1.45}, "charges_of_unlike_sites_e": {"O1": -0.97, "O2": -1.48, "O3": -1.49, "O4": -1.45, "O5": -1.49}, "mean_basin_volumes_Å3": {"Ba": 24.1, "Cu": 10.9, "V": 8.0, "P": 2.7, "O": 14.2}}, "ground_state": {"method": "r²SCAN+U", "program": "our DFT code", "energy_above_hull_meV_per_atom": 0, "magnetic_order": "antiferromagnetic"}, "run_times": {"this_property": ["Our DFT code, r²SCAN+U single point with Bader charges (108 atoms, 32 k-points, spin-polarised): 11 min on 16 vCPUs (AMD EPYC)."]}}